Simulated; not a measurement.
{"formula": "SrGeSeO6", "space_group": "P-31c", "property": "spin–orbit splittings at the band edges", "method": {"name": "r²SCAN with spin–orbit coupling", "program": "dft", "known_error": "In our tests on 11 semiconductors with no atom heavier than tellurium, r²SCAN's split-off energies were typically 5% under the measured ones (in Carrier and Wei, arXiv:cond-mat/0403409), while its gaps are usually too narrow, and its spin splittings have had only one test against measurement (Sakano et al., arXiv:1205.3005)."}, "notes": ["The bands, and so the gap, were made self-consistent with spin–orbit coupling, with no atom moved.", "The crystal has an inversion, which with time reversal keeps every level twofold, so no band's spins are split.", "Coordinates of k are in the reciprocal axes of the conventional cell.", "The remaining notes are on the crystal's structure and ground state.", "The gap in r²SCAN is typically 20 to 30% too narrow, by our tests."], "structure": {"cell": {"a": 4.904, "c": 10.881}, "sites": [["Sr", "2b", 0, 0, 0], ["Ge", "2c", "1/3", "2/3", 0.25], ["Se", "2d", "2/3", "1/3", 0.25], ["O", "12i", 0.0132, 0.3884, 0.6545]], "relaxed_in": "r²SCAN", "starting_structure": "a calculated one from the Alexandria database"}, "values": {"r²SCAN_gap_without_the_coupling_eV": 3.62, "r²SCAN_gap_with_the_coupling_eV": 3.62, "valence_top_at": "near k = (0.19, 0.17, 0.31)", "conduction_bottom_at": "Γ", "valence_spin_splitting_meV": 0, "valence_spin_splitting_coefficient_α_eV_Å": 0, "conduction_spin_splitting_meV": 0, "conduction_spin_splitting_coefficient_α_eV_Å": 0}, "ground_state": {"method": "r²SCAN", "program": "dft", "energy_above_hull_meV_per_atom": 112, "magnetic_order": "none"}, "notes_on_the_results": {"notes": ["Without the coupling, neither edge is a threefold level that lies clear of the other bands, so no split-off energy is given."]}, "run_times": {"this_property": ["r²SCAN+SOC single point with band energies (18 atoms, 48 k-points, with a search for the band edges over many further k-points): 13 s on 16 vCPUs (AMD EPYC)."]}}